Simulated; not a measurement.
{"material": "amorphous Co₇₁P₁₈Mo₆B₅", "nominal_atomic_percent": {"B": 5.0, "Co": 71.0, "Mo": 6.0, "P": 18.0}, "how_its_cells_were_made": "The learned potential PET-OMat-S 1.0 cooled 4 melts of about 100 atoms (starting temperature 2500 to 2700 K) at 70 to 76 K/ps, with its pressure corrected to DFT's, to 45% of their starting temperature, and then to 300 K in a few ps. VASP, in r²SCAN at one k-point, with collinear spin from a ferromagnetic start, then relaxed each glass's atoms and volume at 0 K. So fast a quench leaves more disorder than a real glass has, and the composition may really crystallise or unmix.", "cell": "Number 1 of 4. One cell's values scatter about the glass's.", "atoms_in_the_cell": {"B": 5, "Co": 71, "Mo": 6, "P": 18}, "structure": {"method": "A learned potential's quench, relaxed in r²SCAN by VASP.", "cubic_cell_side_angstrom": 10.31, "positions_angstrom": {"B": [[2.67, 0.57, 2.79], [6.35, 7.56, 0.93], [2.46, 6.76, 0.88], [7.99, 1.68, 3.06], [6.52, 5.47, 4.16]], "Co": [[7.4, 9.79, 5.74], [3.54, 5.96, 9.59], [9.79, 8.37, 4.02], [6.21, 9.96, 8.24], [4.67, 7.17, 3.68], [8.61, 10.01, 9.21], [6.05, 5.72, 9.95], [7.78, 10.18, 1.25], [7.57, 8.01, 9.82], [1.32, 1.03, 6.33], [5.43, 9.54, 0.43], [2.88, 5.27, 6.92], [4.8, 4.77, 3.55], [7.63, 1.52, 8.11], [2.37, 1.46, 8.55], [0.8, 2.71, 10.11], [8.73, 7.21, 6.09], [1.26, 1.69, 3.55], [1.73, 3.53, 5.23], [3.25, 8.85, 2.31], [9.47, 3.02, 3.76], [2.93, 5.92, 2.54], [8.52, 3.13, 9.78], [7.03, 3.55, 3.51], [0.54, 6.8, 1.86], [9.9, 4.97, 9.31], [10.11, 1.56, 8.31], [3.31, 3.45, 9.34], [4.49, 0.61, 2.22], [4.82, 1.78, 7.6], [8.93, 3.44, 7.46], [0.63, 6.25, 7.26], [1.82, 0.14, 0.88], [7.42, 4.86, 5.87], [6.91, 7.48, 4.53], [4.52, 7.04, 1.24], [9.78, 0.42, 4.82], [5.17, 7.86, 9.2], [3.18, 9.85, 6.57], [5.02, 4.41, 7.85], [2.76, 7.82, 7.99], [9.2, 4.88, 1.53], [9.59, 7.85, 8.41], [3.03, 8.5, 10.29], [9.05, 2.23, 1.48], [8.59, 5.78, 3.82], [6.6, 5.89, 2.2], [5.35, 8.37, 6.56], [6.77, 6.51, 7.67], [5.49, 3.27, 5.45], [9.81, 4.7, 5.63], [3.9, 9.95, 8.75], [2.71, 2.27, 1.26], [5.91, 8.86, 2.63], [0.71, 5.03, 3.43], [4.33, 9.42, 4.39], [1.76, 4.76, 0.83], [5.2, 5.87, 5.68], [1.18, 7.03, 9.72], [6.05, 3.08, 9.51], [4.41, 1.42, 10.21], [6.45, 2.09, 1.58], [9.83, 0.15, 2.52], [9.34, 10.11, 7.02], [10.07, 8.87, 0.51], [2.73, 3.62, 3.08], [3.28, 7.59, 5.69], [1.88, 9.79, 4.36], [6.23, 0.9, 3.91], [1.89, 7.39, 3.92], [1.11, 3.48, 7.58]], "Mo": [[7.84, 2.06, 5.5], [8.27, 7.7, 2.08], [0.88, 8.62, 6.33], [3.59, 1.55, 4.8], [4.58, 4.24, 1.1], [1.14, 9.59, 8.7]], "P": [[8.76, 5.58, 7.59], [9.36, 6.75, 0.14], [7.88, 9.64, 3.6], [4.55, 6.52, 7.63], [1.7, 5.06, 8.88], [4.89, 2.66, 3.1], [10.14, 2.5, 5.85], [6.67, 0.96, 10.0], [6.73, 3.29, 7.33], [1.01, 8.86, 2.38], [3.26, 3.09, 6.78], [0.26, 6.59, 5.04], [0.63, 3.23, 2.04], [3.03, 5.41, 4.71], [7.13, 4.12, 0.99], [5.4, 0.3, 6.03], [10.02, 0.77, 0.19], [7.63, 8.49, 7.54]]}}, "density": {"method": "The volume that VASP's r²SCAN gave after the learned potential's quench.", "known_error": "Against 31 measured amorphous metals it was 3% high on average, and its root-mean-square error in a change was 9%.", "g_per_cm3": 8.14}}